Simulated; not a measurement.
{"formula": "Li2CeAlH8", "space_group": "P-1", "property": "magnetic ground state among collinear orders", "method": {"name": "r²SCAN", "program": "dft", "known_error": "On compounds of Ce, Yb and the actinides in our tests, it told rightly whether a magnet has a net moment or is an antiferromagnet in 29 of 41, and gave moments to 30 of 43 that have no magnetic order. Its competing phases and elements may have used any of our builds. Put on one zero, their energies agreed within 0.13 meV per atom in nine of ten, but about one magnetic run in fifty ended in another state."}, "notes": ["The moments are spins alone, and a site's is that within a sphere whose radius is about 0.4 of its atom's shortest bond.", "r²SCAN leaves the 4f electron of trivalent Ce at the Fermi level, which can make an insulator a metal. A partly filled 4f shell has several states in r²SCAN, and a calculation can end in one that is up to 0.1 eV per atom above the lowest.", "The moment on Ce is the spin alone, without the orbital moment, which opposes the spin and is usually larger."], "caution": "Some of these results are doubtful; see the notes after them.", "values": {"magnetic_order": "ferromagnetic", "kind_of_order_is_decided_in_this_method": false, "net_moment_μB_per_formula_unit": 1.0, "magnetisation_T": 0.1, "site_moments_μB": {"Ce": 0.91}, "list_of_orders": [{"order": "spins opposed in half of the Ce–Ce pairs at 4.49 Å, all at 5.84 Å and all at 6.19 Å", "energy_meV_per_magnetic_atom": -0.2}, {"order": "spins opposed in half of the Ce–Ce pairs at 4.49 Å, none at 5.84 Å and none at 6.19 Å", "energy_meV_per_magnetic_atom": -0.1}, {"order": "spins opposed in none of the Ce–Ce pairs at 4.49 Å, all at 5.84 Å and all at 6.19 Å", "energy_meV_per_magnetic_atom": 0.0}, {"order": "parallel spins", "energy_meV_per_magnetic_atom": 0}, {"order": "spins opposed in all of the Ce–Ce pairs at 4.49 Å, none at 5.84 Å and all at 6.19 Å", "energy_meV_per_magnetic_atom": 0.2}]}, "structure": {"cell": {"a": 4.48, "b": 4.495, "c": 5.836, "alpha": 88.93, "beta": 72.38, "gamma": 86.07}, "sites": [["Li", "2i", 0.4217, 0.5181, 0.2514], ["Ce", "1a", 0, 0, 0], ["Al", "1f", 0.5, 0, 0.5], ["H", "2i", 0.174, 0.2269, 0.6198], ["H", "2i", 0.2159, 0.4856, 0.0331], ["H", "2i", 0.2822, 0.721, 0.6406], ["H", "2i", 0.4236, 0.9569, 0.2174]], "relaxed_in": "r²SCAN", "starting_structure": "a calculated one from the Alexandria database"}, "ground_state": {"method": "r²SCAN", "program": "dft", "energy_above_hull_meV_per_atom": 53}, "notes_on_the_results": {"notes": ["By their coarse meshes of k-points, the list's energies can be several meV off.", "The lowest orders that were compared lie within 1 meV per magnetic atom of each other, so in this method the crystal would order only below about 10 K, if at all, unless other pairs of spins couple more strongly.", "The magnetic order is undecided, since the lowest states are too close to rank with confidence. One of them has opposed spins and no net moment, and the values are for another.", "No state is clearly lower than this one, of those found from nine collinear starts. The list's distances and energies, per Ce, are from rougher runs with fewer k-points, on the structure relaxed from parallel spins. With the full k-points, and relaxed only where that promised a gain, the best other state lies 0.2 meV per Ce lower. That is so slight that parallel spins are shown by convention. In the rougher runs, an opposed order at +0.4 meV per Ce has a gap in r²SCAN that is 0.08 eV wider than parallel spins'. The list leaves out further states, from +0.4 up.", "Beside the open 4f shell of trivalent Ce, the gap in r²SCAN usually opens at the 4f levels, and one of this size was typically a third of HSE06's in our tests."]}}